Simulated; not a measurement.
{"formula": "V3Ir", "space_group": "Pm-3n", "property": "pair of antisites", "of": {"defect": "Ir and V on each other's sites", "charge": 0}, "method": {"name": "r²SCAN supercell, relaxed in a fixed cell", "program": "dft", "known_error": "It wasn't checked against measurement; in seven tests a larger cell changed it by up to 0.34 eV, and may change it by more where the two atoms aren't neighbours or leave their sites."}, "notes": ["Two nearby atoms of unlike elements, from among Ir and V, were exchanged in a supercell of 64 atoms that repeats every 9.5 Å, and all atoms were relaxed in the fixed cell.", "The values leave out spin–orbit coupling."], "caution": "The crystal's structure or ground state is in some doubt; see the notes after the results.", "structure": {"cell": {"a": 4.756}, "sites": [["V", "6c", 0.25, 0, 0.5], ["Ir", "2a", 0, 0, 0]], "relaxed_in": "r²SCAN", "starting_structure": "a measured one from the Crystallography Open Database"}, "values": {"energy_to_exchange_two_nearby_atoms_eV": 1.54}, "ground_state": {"method": "r²SCAN", "program": "dft", "energy_above_hull_meV_per_atom": 0, "magnetic_order": "none"}, "notes_on_the_results": {"notes": ["The pair is Ir–V (2.66 Å), whose exchange takes 1.54 eV.", "The mean distance to the atoms that were nearest to each site goes from 2.66 to 2.64 Å with V on Ir's site and from 2.57 to 2.60 Å with Ir on V's site.", "A learned potential (PET-OMat) gave DFT its first guess, and found no other low minimum by pushing the atoms around this pair, leaving aside any in which it goes back.", "The remaining notes are on the crystal's structure and ground state.", "Learned potentials relaxed some other structures of this formula and put them higher, and DFT didn't calculate them, so one may still be lower."]}, "run_times": {"this_property": ["The learned potential PET-OMat, relaxations of a supercell with an antisite pair (64 atoms, 1 defect position): 22 s on 16 vCPUs (AMD EPYC).", "r²SCAN relaxation in a fixed cell, 2 runs (64 atoms, 3×3×3 k-mesh, 4 steps): 11 to 13 min each on 16 vCPUs (AMD EPYC).", "r²SCAN single point, 3 runs (64 atoms): from 11 min (3×3×3 k-mesh, spin-polarised) to 71 min (256 k-points) on 16 vCPUs, summing to 1.7 h.", "r²SCAN single point, 2 runs (8 atoms): 5 s (6×6×6 k-mesh) and 15 s (2,048 k-points) on 4 vCPUs (Intel Xeon).", "Together these used 33 vCPU-hours.", "Its runs, timed or not, include those on the perfect crystal."]}}